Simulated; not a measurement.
{"title": "Selective deposition: binding and first reactions of MoO₂Cl₂ [dichlorodioxomolybdenum] on hydroxylated hexagonal La₂O₃(0001), with 10.0 OH per nm²", "notation": "A star marks what is bound to the surface.", "series": [{"series": "Selective deposition: MoO₂Cl₂ [dichlorodioxomolybdenum] on each surface", "what_changes": "the surface"}, {"series": "Selective deposition: each precursor on hydroxylated hexagonal La₂O₃(0001), with 10.0 OH per nm²", "what_changes": "the precursor"}], "method": {"slab": "The slab was cut from the bulk crystal, with 2 layers of five planes, of which the lowest is held. Water was split on it, at places that were sought with the learned potential PET-MAD and ranked in r²SCAN+rVV10. Its top layer is an oxyhydroxide, with one OH in twelve buried. Its back is bare and relaxed. For this record DFT relaxed all but the 45 held atoms of the slab's 108 (La₃₆H₁₂O₆₀), in a periodic cell of 11.79 by 11.79 Å at 120° (1.20 nm²) that is 30 Å high.", "dft": "Plane-wave PAW DFT in our DFT code, with a cutoff of 540 eV (around which the plane waves fade out), the Γ point alone, Gaussian smearing of 0.01 eV and a dipole correction. Each gas is one molecule in a box, at the same cutoff. Structures were converged on r²SCAN+rVV10's own forces, to 0.03 eV/Å unless a doubt says otherwise, by our optimiser, in which a learned potential only chooses the next point. Each energy is then a single point with a search for lower electronic states, magnetic ones included. The values in HSE06-D3(BJ), optB88-vdW, rev-vdW-DF2 and ωB97M-V are such single points on r²SCAN+rVV10's structures, and not those methods' own minima or saddles. VASP 6.6.1 repeated r²SCAN+rVV10's single points, with its own PAW datasets and a cutoff of 600 eV.", "search_for_poses": "Poses of the whole molecule were proposed by the learned potential PET-MAD-S 1.6.0 and another learned potential, from 208 starts and by brief heating. DFT relaxed 7 of the lowest. The bound state is the lowest that stayed whole, of those and of the reactions' own starts, and a lower one may exist.", "search_for_reactions": "The sorts of reaction were chosen by rule, from the molecule's groups and the face's sites. Each was searched with the potential PET-MAD (PET-MAD-S 1.6, learned from r²SCAN without spin), with D3(BJ) added, from many docked starts at a few sites of each kind and from the lowest poses, by climbing from half-made bonds and by driving them. A second search with a learned potential proposed further paths. DFT followed the likeliest paths of the likeliest sorts, going by their tops and by how firmly their products are held. A product is its own path's, and a lower one may lie at another site. A saddle has a negative curvature in DFT, and was followed down on both sides. No barrier was searched for between the gas, the bound state and a path's own start. A lower path, or another reaction altogether, may exist.", "warnings": "The optimiser's points go through the program's interface for dynamics, which can warn of a trajectory's energy whenever the search jumps to an unrelated structure. A real change of electronic state at a given structure shows against its single point, and is then listed as a doubt.", "states": "All of these are r²SCAN+rVV10's, unless a key names another method. An atom's number is its place in the cell, and a bonded neighbour is any atom within about 1.3 times the sum of the covalent radii, which at a saddle can be a mere contact. Energies count from the surface before the step, with any arriving gas far away. An imaginary wavenumber is from DFT's curvature along a direction that the optimiser's model gave, so its size is a lower limit. A slab's gap and edges are those of the whole thin slab at its k-points, surface states and underside included, so they aren't the material's own. Where a molecule has no bound empty level, its LUMO is a state of its box. The dipole is the whole cell's, and is positive where its positive end is on top. Positions are those of the molecule and the atoms that hold it, with the vacuum along +z."}, "known_errors": ["This method's transition states missed our check against measurements: r²SCAN+rVV10 put 18 of 19, mostly of small molecules on silicon and metals, lower against the gas than experiments do, and was off by 0.38 eV on average (76% of their mean size, or 3.7 decades in a rate at 250 °C), and rev-vdW-DF2 by 0.30 eV (59%). A second check judged r²SCAN+rVV10's mean errors by pass marks that we fixed beforehand. Its measurements are mostly of small molecules, and its desorptions mostly of weakly bound ones, near 200 K. The 55 free-energy barriers to desorption from metals were 22% off, mostly too high, which passes, but is no better than guessing one value for all (rev-vdW-DF2 was 30% off, mostly too low, and misses). Without Au and Ag r²SCAN+rVV10's error is 32%, which would miss. The 31 on bare oxides and graphite were 18% off, which passes (rev-vdW-DF2 was 29% off, and misses). The 20 prefactors of desorption were 1.5 decades off, mostly too high, which only just passes, but is no better than guessing one value for all. The 16 free-energy barriers to a first reaction on metals were 26% off, mostly too low, which misses (rev-vdW-DF2 was 26% off, mostly too low, and misses). The 14 free-energy barriers to a layer's decomposition on metals were 51% off, mostly too high, which misses, and is no better than guessing one value for all (rev-vdW-DF2 was 50% off, and misses). The worst was four times too high, in a perfect layer that left its fragments no free site, and 3 more layers gave no value. The 10 chances that a precursor reacts at a collision were 4.2 decades off, too high in 8, which misses, and is no better than guessing one value for all (rev-vdW-DF2 was 4.0 decades off, too high in 8, and misses). About half of those references are our estimates from the dose that saturates a face, whereas the calculation is for its best site. The 12 chances that H₂ or CH₄ reacts at a collision with a metal were 1.6 decades off, too high in 12, which passes (rev-vdW-DF2 was 1.0 decades off, too high in 10, and passes). The 43 full layers' densities were 27% off, which misses. On metals the outcome was right for 42 of 43 molecules that react on heating, and 18 of 27 that leave whole, which misses. Another 5 of its slowest cases hadn't ended. No rate was checked for a precursor of Mo, Ru or Hf, on a native oxide, or for any precursor on a layer.", "In r²SCAN+rVV10, 39 bound states moved by 0.02 eV on average (1% of the binding), and by 0.2 eV at most. The tops of 34 fastest reactions moved by 0.11 eV (11% of the barrier): four were lower by 0.1 to 0.5 eV, and three were higher, the worst by 0.8 and 1.2 eV. Once a slower reaction's top fell by 0.5 eV, which made it the fastest. Both searches share their potentials and their rules for sites, so they can miss the same path.", "Outside the rates, energies are electronic ones, extrapolated to no smearing, with no zero-point, thermal or entropy terms and no spin–orbit coupling. They hold for this slab and coverage, and the slab's size wasn't varied for this case.", "The face is one ideal slab, without steps, defects or impurities other than any that its description names, and it carries one such molecule in each cell.", "These are calculated steps on ideal slabs, and no forecast of whether or where a film grows, even where the methods agree. A rule that we built on such steps called 22 of 50 published cases of selective deposition rightly (44%), where always saying “no selectivity” gets 25.", "The La₂O₃ slab isn't in its lowest form. The values here count from the slab as it was prepared, unless they say otherwise. We didn't test whether a state has taken a lower form."], "doubts": ["The ending has many forms. This is the lowest that a search found in this cell, and an adsorbate may bring about a lower one.", "Some of these results are doubtful; see the notes after them."], "binding": {"value": {"quantity": "adsorption energy, which is negative where it binds. With its sign turned it's the barrier to desorption, if none lies in the way of adsorption", "eV": {"r²SCAN+rVV10": -3.17, "HSE06-D3(BJ)": -3.3, "optB88-vdW": -2.92, "rev-vdW-DF2": -2.77, "ωB97M-V": -3.07, "r²SCAN+rVV10 in VASP": -3.18}, "agreement": "The slab's 5 methods with dispersion agree on the sign, and span 0.53 eV, or 17% of r²SCAN+rVV10's value."}, "relaxed_poses_above_the_lowest_in_r²SCAN+rVV10_eV": "0.00, 0.12 (it reacted), 0.16, 0.23, 0.73 (it reacted), 0.91 (it reacted), 0.94. These are the relaxations' own energies, before any search for a lower magnetic state.", "held_by": "2 bonds between its Mo and the face's O, 1 bond between its O and the face's La, 1 bond between its Cl and the face's La, 3 hydrogen bonds between its Cl and the face's H and 1 hydrogen bond between its O and the face's H", "shortest_distances_Å": {"its Mo to the face's O": 1.86, "its O to the face's La": 2.7, "its Cl to the face's La": 3.11}, "its_most_stretched_bond": "Mo–Cl, by 19%", "states": {"the surface alone": {"bonded_neighbours_Å": {"La73": "O83 2.34, O67 2.35, O85 2.45, O92 2.46, O90 2.49, O102 2.64, O71 2.86", "O90": "H99 0.96, La78 2.49, La73 2.49, La81 2.63"}, "bader_charges_e": {"La73": 2.14, "O90": -1.29}, "gap_eV": {"r²SCAN+rVV10": 3.76, "HSE06-D3(BJ)": 4.39}, "band_edges_from_the_vacuum_eV": {"r²SCAN+rVV10": {"highest_filled": -4.61, "lowest_empty": -0.85}, "HSE06-D3(BJ)": {"highest_filled": -5.22, "lowest_empty": -0.83}}, "dipole_e_Å": 0.69}, "the free molecule": {"bonded_neighbours_Å": {"Mo109": "O111 1.68, O110 1.68, Cl113 2.25, Cl112 2.25"}, "bader_charges_e": {"Mo109": 2.46}, "homo_lumo_gap_eV": {"r²SCAN+rVV10": 4.18, "HSE06-D3(BJ)": 5.28}}, "the bound molecule": {"bonded_neighbours_Å": {"La73": "8 O at 2.32 to 2.80, H106 2.66", "O90": "Mo109 1.86, La81 2.48, La78 2.51, La73 2.72", "Mo109": "O111 1.71, O110 1.73, O90 1.86, O102 2.43, Cl112 2.37, Cl113 2.68"}, "bader_charges_e": {"La73": 2.12, "O90": -1.18, "Mo109": 2.62, "sum over the atoms from the gas": -0.5}, "gap_eV": {"r²SCAN+rVV10": 2.56, "HSE06-D3(BJ)": 3.57}, "dipole_e_Å": -0.39}}, "vibrations": {"method": "r²SCAN+rVV10, harmonic, with imaginary wavenumbers written as negative", "moving_atoms": "H4Cl2MoO5", "zero_point_energy_less_the_reactants_eV": 0.09, "wavenumbers_per_cm": [3707, 3511, 2946, 2723, 1558, 1090, 1031, 958, 908, 890, 835, 710, 703, 675, 475, 433, 387, 368, 342, 330, 317, 280, 272, 270, 219, 198, 185, 171, 153, 142, 123, 114, 96, 77, 68, 52]}, "positions_Å": "La73 8.02 4.77 15.71; La78 5.90 0.80 15.69; La81 9.76 1.36 15.82; O90 7.64 2.28 16.72; O102 9.56 3.86 17.50; Mo109 7.53 2.93 18.46; O110 6.71 4.39 18.03; O111 6.33 1.92 19.12; Cl112 8.58 3.87 20.37; Cl113 9.42 1.08 18.90"}, "reactions": [{"sort": "scission of its Mo–Cl bond", "equation": "MoO₂Cl₂ → MoO₂Cl* + Cl*", "reacting_bonds": {"where_the_path's_search_began": "with the molecule's Mo brought to an OH bonded to three La, and its Cl to a La atom bonded to seven O, across the bond between those", "bonds_to_form": ["Mo109–O90", "Cl113–La81"], "bonds_to_break": ["Mo109–Cl113"], "bonds_free_to_break_or_stay": ["O90–La81"]}, "outcome": "One saddle was found on the path.", "doubts": ["Some of these results are doubtful; see the notes after them."], "values": [{"quantity": "barrier, from the bound molecule to the highest saddle", "eV": {"r²SCAN+rVV10": 0.12, "HSE06-D3(BJ)": 0.08, "optB88-vdW": 0.09, "rev-vdW-DF2": 0.1, "ωB97M-V": 0.11, "r²SCAN+rVV10 in VASP": 0.13}, "agreement": "The slab's 5 methods with dispersion span 0.04 eV, or 33% of r²SCAN+rVV10's value."}, {"quantity": "energy of the highest saddle, from the reactants apart", "eV": {"r²SCAN+rVV10": -3.05, "HSE06-D3(BJ)": -3.23, "optB88-vdW": -2.83, "rev-vdW-DF2": -2.66, "ωB97M-V": -2.97, "r²SCAN+rVV10 in VASP": -3.06}, "agreement": "The slab's 5 methods with dispersion agree on the sign, and span 0.57 eV, or 19% of r²SCAN+rVV10's value."}, {"quantity": "reaction energy with all the products on the surface, from the reactants apart", "eV": {"r²SCAN+rVV10": -3.08, "HSE06-D3(BJ)": -3.28, "optB88-vdW": -2.87, "rev-vdW-DF2": -2.71, "ωB97M-V": -2.99, "r²SCAN+rVV10 in VASP": -3.08}, "agreement": "The slab's 5 methods with dispersion agree on the sign, and span 0.57 eV, or 19% of r²SCAN+rVV10's value."}], "notes": ["In the potential, 1 of the 19 paths that were found reached the product with no saddle.", "HSE06-D3(BJ)'s values are less sure, since the program warned of the path's end (dispersion reference change)."], "states": [{"state": "the path's start", "is": "a minimum", "energy_eV": -3.17, "lengths_Å": {"Mo109–O90": 1.86, "Cl113–La81": 3.1, "Mo109–Cl113": 2.69, "O90–La81": 2.48}, "bonded_neighbours_Å": {"La81": "O82 2.30, O72 2.41, O86 2.43, O67 2.47, O90 2.48, O65 3.06, Cl113 3.10", "O90": "Mo109 1.86, La81 2.48, La78 2.52, La73 2.71", "Mo109": "O111 1.71, O110 1.73, O90 1.86, O102 2.42, Cl112 2.37, Cl113 2.69", "Cl113": "Mo109 2.69, La81 3.10"}, "bader_charges_e": {"La81": 2.12, "O90": -1.18, "Mo109": 2.63, "Cl113": -0.72, "sum over the atoms from the gas": -0.5}, "gap_eV": {"r²SCAN+rVV10": 2.59, "HSE06-D3(BJ)": 3.6}, "dipole_e_Å": -0.4, "other_bonds_since_the_reactants": "La73–O110, O93–H99 and O102–Mo109 formed, and O90–H99 parted"}, {"state": "the saddle", "is": "a saddle", "energy_eV": -3.05, "lengths_Å": {"Mo109–O90": 1.87, "Cl113–La81": 2.9, "Mo109–Cl113": 3.02, "O90–La81": 2.53}, "angles_deg": {"Cl113–Mo109–O90": 79, "La81–O90–Mo109": 125, "Mo109–Cl113–La81": 83, "O90–La81–Cl113": 73}, "imaginary_wavenumber_per_cm": 22, "bonded_neighbours_Å": {"La81": "O82 2.35, O86 2.43, O72 2.45, O67 2.51, O90 2.53, O65 2.63, Cl113 2.90", "O90": "Mo109 1.87, La81 2.53, La73 2.65, La78 2.74", "Mo109": "O110 1.72, O111 1.72, O90 1.87, O102 2.20, Cl112 2.38", "Cl113": "La81 2.90"}, "bader_charges_e": {"La81": 2.11, "O90": -1.2, "Mo109": 2.65, "Cl113": -0.77, "sum over the atoms from the gas": -0.53}, "gap_eV": {"r²SCAN+rVV10": 2.85, "HSE06-D3(BJ)": 3.86}, "dipole_e_Å": -0.51, "other_bonds_since_the_reactants": "O65–La81, O93–H99 and O102–Mo109 formed, and La81–O102 and O90–H99 parted"}, {"state": "the path's end", "is": "a minimum", "energy_eV": -3.08, "lengths_Å": {"Mo109–O90": 1.86, "Cl113–La81": 2.99, "Mo109–Cl113": 3.91, "O90–La81": 2.58}, "bonded_neighbours_Å": {"La81": "O82 2.36, O86 2.42, O72 2.45, O67 2.49, O90 2.58, O65 2.61, Cl113 2.99", "O90": "Mo109 1.86, La81 2.58, La73 2.69, La78 2.71", "Mo109": "O110 1.71, O111 1.72, O90 1.86, O102 2.14, Cl112 2.39", "Cl113": "La81 2.99, La75 3.21"}, "bader_charges_e": {"La81": 2.12, "O90": -1.19, "Mo109": 2.63, "Cl113": -0.8, "sum over the atoms from the gas": -0.58}, "gap_eV": {"r²SCAN+rVV10": 2.67, "HSE06-D3(BJ)": 3.66}, "dipole_e_Å": -0.49, "other_bonds_since_the_reactants": "O65–La81, La75–Cl113, O93–H99 and O102–Mo109 formed, and La81–O102 and O90–H99 parted"}], "positions_Å": {"the saddle": "O65 11.62 -0.35 14.23; O67 9.37 3.25 14.26; O72 8.05 0.20 14.36; La73 8.01 4.68 15.67; La78 5.97 0.81 15.73; La81 9.95 1.18 15.56; O82 11.92 2.41 15.21; O86 9.90 -0.96 16.69; O90 8.03 2.28 16.78; O102 9.46 4.29 17.63; Mo109 8.08 2.85 18.56; O110 6.73 3.90 18.49; O111 7.58 1.40 19.35; Cl112 9.16 3.81 20.45; Cl113 10.82 1.59 18.29", "the path's end": "O65 11.61 -0.30 14.24; O67 9.33 3.22 14.28; O72 8.10 0.17 14.39; La73 8.01 4.66 15.65; La75 13.85 1.46 15.89; La78 5.94 0.80 15.73; La81 9.97 1.21 15.60; O82 11.90 2.48 15.16; O86 9.91 -0.93 16.72; O90 7.94 2.25 16.82; O102 9.42 4.06 17.67; Mo109 7.93 2.83 18.59; O110 6.42 3.65 18.58; O111 7.77 1.32 19.39; Cl112 8.93 3.95 20.44; Cl113 11.55 1.43 18.12"}, "notes_on_the_results": {"doubts": ["Its product is only a shoulder just past the saddle, and no settled form of it was found.", "Its top has no imaginary vibration among the atoms that were moved, so it's very flat, or needs more of the face to move.", "By the path's start, O90–H99 parted too. The energies include that."]}}, {"sort": "addition of the face's O–H to its oxo ligand", "equation": "O–H* + MoO₂Cl₂ → O–MoOCl₂(OH)*", "reacting_bonds": {"where_the_path's_search_began": "at an OH bonded to three La, with the proton of a neighbour, an OH bonded to three La", "bonds_to_form": ["H96–O111", "Mo109–O90"], "bonds_to_break": ["O93–H96"], "pairs_that_the_search_drew_together": ["H99–O93"], "bonds_free_to_break_or_stay": ["O90–H99"]}, "outcome": "One saddle was found on the path.", "doubts": ["Some of these results are doubtful; see the notes after them."], "values": [{"quantity": "barrier, from the bound molecule to the highest saddle", "eV": {"r²SCAN+rVV10": 0.89, "HSE06-D3(BJ)": 0.95, "optB88-vdW": 0.87, "rev-vdW-DF2": 0.89, "ωB97M-V": 0.9, "r²SCAN+rVV10 in VASP": 0.9}, "agreement": "The slab's 5 methods with dispersion span 0.08 eV, or 9% of r²SCAN+rVV10's value."}, {"quantity": "energy of the highest saddle, from the reactants apart", "eV": {"r²SCAN+rVV10": -2.28, "HSE06-D3(BJ)": -2.36, "optB88-vdW": -2.05, "rev-vdW-DF2": -1.88, "ωB97M-V": -2.17, "r²SCAN+rVV10 in VASP": -2.29}, "agreement": "The slab's 5 methods with dispersion agree on the sign, and span 0.48 eV, or 21% of r²SCAN+rVV10's value."}, {"quantity": "reaction energy with all the products on the surface, from the reactants apart", "eV": {"r²SCAN+rVV10": -2.38, "HSE06-D3(BJ)": -2.5, "optB88-vdW": -2.18, "rev-vdW-DF2": -2.01, "ωB97M-V": -2.31, "r²SCAN+rVV10 in VASP": -2.38}, "agreement": "The slab's 5 methods with dispersion agree on the sign, and span 0.49 eV, or 21% of r²SCAN+rVV10's value."}], "states": [{"state": "the saddle", "is": "a saddle", "energy_eV": -2.28, "lengths_Å": {"H96–O111": 0.97, "Mo109–O90": 1.8, "O93–H96": 2.61, "H99–O93": 0.97, "O90–H99": 2.69}, "angles_deg": {"O93–H96–O111": 106, "H99–O90–Mo109": 88}, "imaginary_wavenumber_per_cm": 67, "bonded_neighbours_Å": {"O90": "Mo109 1.80, La73 2.66, La81 2.67, La78 2.72", "O93": "H99 0.97, La78 2.42, La74 2.46", "H96": "O111 0.97", "H99": "O93 0.97", "Mo109": "O110 1.69, O90 1.80, O111 1.88, O102 2.10, Cl112 2.38, Cl113 2.71", "O111": "H96 0.97, Mo109 1.88"}, "bader_charges_e": {"O90": -1.09, "O93": -1.3, "H96": 0.62, "H99": 0.55, "Mo109": 2.69, "O111": -1.09, "sum over the atoms from the gas": -0.55}, "gap_eV": {"r²SCAN+rVV10": 1.73, "HSE06-D3(BJ)": 2.68}, "dipole_e_Å": -0.22, "other_bonds_since_the_reactants": "O65–La81, La75–O101, La81–Cl113 and O102–Mo109 formed, and O65–La75, La81–O102 and Mo109–Cl113 parted"}, {"state": "the path's end", "is": "a minimum", "energy_eV": -2.38, "lengths_Å": {"H96–O111": 0.97, "Mo109–O90": 1.8, "O93–H96": 3.43, "H99–O93": 0.96, "O90–H99": 2.76}, "bonded_neighbours_Å": {"O90": "Mo109 1.80, La81 2.68, La73 2.70, La78 2.99", "O93": "H99 0.96, La78 2.39, La74 2.46", "H96": "O111 0.97", "H99": "O93 0.96", "Mo109": "O110 1.68, O90 1.80, O111 1.89, O102 2.04, Cl112 2.41, Cl113 2.87", "O111": "H96 0.97, Mo109 1.89"}, "bader_charges_e": {"O90": -1.08, "O93": -1.32, "H96": 0.61, "H99": 0.58, "Mo109": 2.69, "O111": -1.1, "sum over the atoms from the gas": -0.58}, "gap_eV": {"r²SCAN+rVV10": 1.71, "HSE06-D3(BJ)": 2.67}, "dipole_e_Å": -0.22, "other_bonds_since_the_reactants": "O65–La81, La75–O101, La81–Cl113 and O102–Mo109 formed, and O65–La75, La78–O90, La81–O102 and Mo109–Cl113 parted"}], "notes_on_the_results": {"doubts": ["By the saddle, O65–La75 parted too. The energies include that.", "By the path's end, La81–Cl113 and O102–Mo109 formed, and Mo109–Cl113 parted too. The energies include that.", "At the saddle none of the step's own bonds is clearly forming or breaking: each is either well beyond a bond's length or little changed by the unstable mode, in which H96 moves most. So it's either a very loose saddle or that of another motion on the way, such as a group's turning. Values that rest on it are this path's, and a better path may lie lower."]}}], "other_sorts_that_were_searched": [{"sort": "exchange of its Cl with the face's O–H", "equation": "O–H* + MoO₂Cl₂ → O–MoO₂Cl* + HCl", "outcome": "The potential ranked it behind those above, so DFT didn't follow it."}], "rates": {"about": "Rates are by transition-state theory, from each named method's energies on r²SCAN+rVV10's structures, with a value for each temperature. The spread is the range of the methods' logarithms. rev-vdW-DF2 and optB88-vdW are close kin, so their agreement shows little. Gases are ideal, with their translation, rigid rotation, symmetry number and spin. Calculated vibrations are r²SCAN+rVV10's harmonic ones, of the whole molecule and of the surface's light atoms that it engages. A small imaginary one counts as real, and any under 50 cm⁻¹ is raised to that. Estimated vibrations come from a rule of ours, which turns a gas's rigid motions into soft vibrations and is fitted to calculated ones, so their prefactors are only typical ones. On 919 calculated states, most of them outside that fit, it misses the free energy's thermal part by 12% on average (about 13-fold in a rate at 280 °C), and by far more with bulky ligands, so it's shifted to match a like calculated state where there is one. Every site is taken to cover 0.2 nm², to match the calculated one, to ignore its neighbours and to trap each molecule that strikes it while it's empty. Desorption follows from that by detailed balance. “At once” marks a constant over kT/h, about 10¹³ s⁻¹, where this theory fails and no spread is given. A reaction's rate is how fast an unreacted site is converted for good, if that were its only reaction. A product can fall back until its by-product leaves, or until a further step uses it up, which is assumed to take a second. Only the time that a site spends unreacted is counted, so a rate can exceed that step's. The rate includes the wait for a molecule, so it can't exceed the collisions, and methods that all reach that limit may still differ on the barrier. Tunnelling, other conformers and a weakly bound molecule's free gliding are left out, so the spread isn't the whole error. These are single steps on an ideal face, and not rates of growth.", "celsius": [150, 250, 350, 450], "gas_pressure_Pa": 10, "log10_collisions_with_a_site_per_second": [4.3, 4.2, 4.2, 4.1], "the_whole_molecule": {"vibrations": "calculated", "entropy_of_adsorption_J_per_mol_K_at_250_C_and_1_bar": -208, "desorption": {"log10_prefactor_per_second_at_250_C": 18.9, "arrhenius_activation_energy_eV_at_250_C": {"r²SCAN+rVV10": 3.06, "rev-vdW-DF2": 2.66, "optB88-vdW": 2.81, "HSE06-D3(BJ)": 3.2, "ωB97M-V": 2.97}, "log10_rate_constant_per_second": {"r²SCAN+rVV10": [-17.6, -10.6, -5.9, -2.5], "rev-vdW-DF2": [-12.8, -6.8, -2.6, 0.3], "optB88-vdW": [-14.6, -8.2, -3.9, -0.7], "HSE06-D3(BJ)": [-19.2, -11.9, -7.0, -3.4], "ωB97M-V": [-16.5, -9.7, -5.1, -1.8], "spread": [6.4, 5.1, 4.4, 3.7]}}, "log10_share_of_sites_taken_if_it_did_not_react": {"r²SCAN+rVV10": [0.0, 0.0, 0.0, 0.0], "rev-vdW-DF2": [0.0, 0.0, 0.0, 0.0], "optB88-vdW": [0.0, 0.0, 0.0, 0.0], "HSE06-D3(BJ)": [0.0, 0.0, 0.0, 0.0], "ωB97M-V": [0.0, 0.0, 0.0, 0.0], "spread": [0.0, 0.0, 0.0, 0.0]}}, "reactions": [{"equation": "MoO₂Cl₂ → MoO₂Cl* + Cl*", "note": "By r²SCAN+rVV10 at 150 °C its product mostly falls back, so its rate rests on the assumed further step, and would be higher if that is quicker.", "vibrations": "calculated and estimated", "over_its_transition_state_from_the_bound_molecule": {"log10_prefactor_per_second_at_250_C": 13.5, "arrhenius_activation_energy_eV_at_250_C": {"r²SCAN+rVV10": 0.17, "rev-vdW-DF2": 0.15, "optB88-vdW": 0.14, "HSE06-D3(BJ)": 0.13, "ωB97M-V": 0.16}, "log10_rate_constant_per_second": {"r²SCAN+rVV10": [11.4, 11.8, 12.1, 12.3], "rev-vdW-DF2": [11.7, 12.0, 12.2, 12.4], "optB88-vdW": [11.9, 12.2, 12.4, 12.5], "HSE06-D3(BJ)": [11.9, 12.2, 12.4, 12.6], "ωB97M-V": [11.6, 12.0, 12.2, 12.4], "spread": [0.5, 0.4, 0.3, 0.3]}}, "log10_reverse_rate_constant_per_second": {"r²SCAN+rVV10": [12.3, 12.4, 12.5, 12.6], "rev-vdW-DF2": [12.1, 12.3, 12.4, 12.5], "optB88-vdW": [12.1, 12.3, 12.4, 12.5], "HSE06-D3(BJ)": [12.0, 12.2, 12.3, 12.5], "ωB97M-V": [12.3, 12.5, 12.6, 12.7], "spread": [0.3, 0.3, 0.3, 0.2]}, "log10_rate_of_first_reaching_its_product_per_site_per_second": {"r²SCAN+rVV10": [4.3, 4.2, 4.2, 4.1], "rev-vdW-DF2": [4.3, 4.2, 4.2, 4.1], "optB88-vdW": [4.3, 4.2, 4.2, 4.1], "HSE06-D3(BJ)": [4.3, 4.2, 4.2, 4.1], "ωB97M-V": [4.3, 4.2, 4.2, 4.1], "spread": [0.0, 0.0, 0.0, 0.0]}, "log10_rate_per_site_per_second_if_it_were_the_only_reaction": {"r²SCAN+rVV10": [-0.8, -0.6, -0.5, -0.3], "rev-vdW-DF2": [-0.4, -0.3, -0.2, -0.1], "optB88-vdW": [-0.2, -0.1, 0.0, 0.0], "HSE06-D3(BJ)": [0.0, 0.0, 0.1, 0.1], "ωB97M-V": [-0.7, -0.5, -0.4, -0.3], "spread": [0.8, 0.6, 0.6, 0.4]}}, {"equation": "O–H* + MoO₂Cl₂ → O–MoOCl₂(OH)*", "note": "By r²SCAN+rVV10 at 150 °C its product mostly falls back, so its rate rests on the assumed further step, and would be higher if that is quicker.", "vibrations": "calculated and estimated", "over_its_transition_state_from_the_bound_molecule": {"log10_prefactor_per_second_at_250_C": 13.5, "log10_rate_constant_per_second": {"r²SCAN+rVV10": [2.3, 4.4, 5.9, 6.9], "rev-vdW-DF2": [2.3, 4.4, 5.9, 7.0], "optB88-vdW": [2.6, 4.7, 6.1, 7.1], "HSE06-D3(BJ)": [1.6, 3.9, 5.4, 6.5], "ωB97M-V": [2.1, 4.3, 5.8, 6.8], "spread": [1.0, 0.8, 0.7, 0.6]}}, "log10_rate_per_site_per_second_if_it_were_the_only_reaction": {"r²SCAN+rVV10": [-9.1, -7.3, -6.1, -5.2], "rev-vdW-DF2": [-8.8, -7.0, -5.8, -5.0], "optB88-vdW": [-8.5, -6.8, -5.6, -4.8], "HSE06-D3(BJ)": [-9.3, -7.4, -6.2, -5.3], "ωB97M-V": [-8.8, -7.1, -5.9, -5.0], "spread": [0.8, 0.6, 0.6, 0.5]}}]}, "notes_on_the_results": {"doubts": ["One of the face's protons moved to, or well towards, another atom under the bound molecule. The binding includes that, and no barrier to it was searched for.", "D3's coefficients for Mo switch near these structures, by a step of about 0.12 eV for each such atom, so HSE06-D3(BJ)'s values are less sure."]}, "run_times": ["relaxations with a learned potential, and not DFT, 2 runs (113 atoms): 2 to 33 s each on one shared H100.", "anneals by molecular dynamics, and relaxations with a learned potential, and not DFT, 3 runs (113 atoms): 44 to 84 s each on one shared H100.", "search for poses with the learned potential PET-MAD-S 1.6.0 and D3 (113 atoms): 1,609 s on 16 vCPUs (AMD EPYC).", "r²SCAN+rVV10 relaxation in our DFT code, with the learned potential PET-MAD choosing the steps, 11 runs (108 to 113 atoms): 44 to 338 s each on 16 vCPUs (AMD EPYC, Intel Xeon).", "r²SCAN+rVV10 single point in our DFT code, with a search for lower electronic states, 11 runs (108 to 113 atoms): 62 to 277 s each on 16 vCPUs (AMD EPYC, Intel Xeon).", "r²SCAN+rVV10 relaxation of a molecule in our DFT code, with the learned potential PET-MAD choosing the steps (5 atoms): 22 s on 8 vCPUs (AMD EPYC).", "r²SCAN+rVV10 single point of a molecule in our DFT code, with a search for lower electronic states (5 atoms): 33 s on 8 vCPUs (AMD EPYC).", "search for the step's paths with the learned potential PET-MAD and D3(BJ), 3 runs (113 atoms): 4,806 to 8,657 s each on 16 vCPUs (AMD EPYC).", "first guesses at the step's saddles with the learned potential PET-MAD and D3(BJ), 3 runs (113 atoms): 364 to 590 s each on 16 vCPUs (AMD EPYC).", "searches for saddles and their ends with a learned potential, and not DFT, 9 runs (113 atoms): 36 to 434 s each on one shared H100.", "checks of the proposed structures with the learned potential PET-MAD and D3(BJ), 3 runs (113 atoms): 251 to 267 s each on 8 vCPUs (Intel Xeon).", "r²SCAN+rVV10 search for saddles and their ends in our DFT code, with the learned potential PET-MAD choosing the steps, 2 runs (113 atoms): 1,567 to 2,815 s each on 32 vCPUs (AMD EPYC).", "rev-vdW-DF2 single point of a molecule in our DFT code, with a search for lower electronic states (5 atoms): 16 s on 8 vCPUs (AMD EPYC).", "optB88-vdW single point of a molecule in our DFT code, with a search for lower electronic states (5 atoms): 15 s on 8 vCPUs (AMD EPYC).", "HSE06-D3(BJ) single point of a molecule in our DFT code, with a search for lower electronic states (5 atoms): 23 s on 8 vCPUs (AMD EPYC).", "ωB97M-V single point of a molecule in our DFT code, with a search for lower electronic states (5 atoms): 38 s on 8 vCPUs (AMD EPYC).", "rev-vdW-DF2 single point in our DFT code, with a search for lower electronic states, 2 runs (108 to 113 atoms): 115 to 183 s each on 16 vCPUs (Intel Xeon).", "optB88-vdW single point in our DFT code, with a search for lower electronic states, 2 runs (108 to 113 atoms): 99 to 137 s each on 16 vCPUs (Intel Xeon).", "HSE06-D3(BJ) single point in our DFT code, with a search for lower electronic states, 2 runs (108 to 113 atoms): 279 to 580 s each on 16 vCPUs (AMD EPYC, Intel Xeon).", "ωB97M-V single point in our DFT code, with a search for lower electronic states, 2 runs (108 to 113 atoms): 839 to 2,474 s each on 16 vCPUs (AMD EPYC, Intel Xeon).", "rev-vdW-DF2 single points on 3 structures in our DFT code, with a search for lower electronic states, 2 runs (113 atoms): 210 to 652 s each on 16 vCPUs (AMD EPYC, Intel Xeon).", "optB88-vdW single points on 3 structures in our DFT code, with a search for lower electronic states, 2 runs (113 atoms): 494 to 555 s each on 16 vCPUs (Intel Xeon).", "HSE06-D3(BJ) single points on 3 structures in our DFT code, with a search for lower electronic states, 2 runs (113 atoms): 1,871 to 2,217 s each on 16 vCPUs (Intel Xeon).", "ωB97M-V single points on 3 structures in our DFT code, with a search for lower electronic states, 2 runs (113 atoms): 2,733 to 8,659 s each on 16 vCPUs (AMD EPYC, Intel Xeon).", "r²SCAN+rVV10 force constants by finite differences in our DFT code, 4 runs (108 to 113 atoms): 427 to 1,573 s each on 16 vCPUs (AMD EPYC, Intel Xeon).", "r²SCAN+rVV10 force constants by finite differences in our DFT code (5 atoms): 143 s on 8 vCPUs (AMD EPYC)."]}